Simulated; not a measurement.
{"material": "amorphous SiO₂/largely crystalline HfO₂ with an oxide layer of 50% Gd and 50% Ti", "family": "dipole layers between amorphous silica and largely crystalline hafnia", "design": {"dopant": "Gd", "codopant": "Ti", "share": 50}, "added_cations_1e14_per_cm2": {"Gd": 3.63, "Ti": 3.63}, "method": "Learned potentials made this structure. NEP89 quenched the two films, and PET-MAD relaxed them, and then, with every mass set to 25 u, melted the middle of the stack at 5000 K, held it at 3200 K for 4.5 ps, cooled it to 1400 K in 9 ps and then to 100 K, and relaxed it. r²SCAN in VASP at 420 eV (PAW, Γ point, dipole correction) then relaxed it for up to 12 steps, towards 0.12 eV/Å. Atoms tagged 0 stayed where the potentials put them, and those tagged 2 moved as one body. A threshold shift is the vacuum step of a blank, which is the same stack with a layer of HfO₂, less this stack's. The learned potential is poor for open 4f shells, so it melted Y in place of Gd, and only the DFT relaxation tells the two apart. There Gd is trivalent, with its 4f electrons held in the core, so their levels are left out of the gap. Our DFT code has no PAW file of Eu, Gd or Yb with 4f in the core, so VASP calculated these cells. The undoped ones are our DFT code's.", "check_against_measurements": "This method missed its check: for six elements, differences between mean shifts were 0.32 V off, where 0.25 was allowed and predicting no change gives 0.44. That supports a large change's direction, and not its size. The other quantities are unchecked. Measured with Gd alone, in other stacks: about −0.35 V from a cap of unknown dose, though +0.11 V without the gate's silicon overlayer (Caraveo-Frescas et al., Applied Physics Letters, 2012). Measured with Ti alone, in other stacks: about +0.25 V for 1 nm of its oxide (Maeng et al., Applied Physics Letters 96, 082905, 2010).", "limits": "There is no silicon channel, gate metal or fixed charge, and the layer was put at the interface by hand. The potentials have no explicit long-range electrostatics. PET-MAD's energies favour large dipoles more than r²SCAN's do, so it probably exaggerates differences between layers. The slab's free faces can set its gap. The melt's height is fixed by an assumed volume for each oxide, which the added thickness mostly repeats.", "note": "This is one small glass. Its step scatters from glass to glass by 0.6 to 1.2 V, depending on the layer, so only the mean of many is a prediction. A state's shares are of its weight inside VASP's PAW spheres, and another division would give other shares.", "zero_of_the_shifts": "The blank only adds HfO₂ to HfO₂, which should shift nothing, yet its vacuum step lies 0.26 ± 0.05 V from that of the stack with no layer, for an unknown cause. So the zero of these shifts is unsure by about that much, and those from the blank were mostly more negative than the measured ones.", "threshold_shift_of_all_cells_V": {"mean": -0.309, "standard_error": 0.072, "cells": 126, "mean_from_the_stack_with_no_layer": -0.04}, "r2SCAN": {"vacuum_step_hafnia_less_silica_eV": -1.861, "slab_gap_eV": 3.24, "highest_filled_state_shares": {"O": 0.96, "Si": 0.01, "Hf": 0.0, "Ti": 0.0, "Gd": 0.03}, "lowest_empty_state_shares": {"O": 0.09, "Si": 0.0, "Hf": 0.05, "Ti": 0.86, "Gd": 0.0}, "threshold_shift_V": 0.885, "largest_force_left_eV_per_angstrom": 0.07, "dopants": {"Gd": {"effective_coordination_number": 4.86, "oxygen_bond_angstrom": 2.272, "share_of_its_oxygens_on_Si": 0.67, "share_of_its_oxygens_on_Hf": 0.47}, "Ti": {"effective_coordination_number": 4.67, "oxygen_bond_angstrom": 1.894, "share_of_its_oxygens_on_Si": 0.35, "share_of_its_oxygens_on_Hf": 0.59}}, "Si_O_Si_bridges": 40, "oxygens_on_one_Si": 16, "O_O_bonds": 0}, "structure_from_the_learned_potentials": {"cell_angstrom": [10.5, 10.5, 29.0], "elements": "O O O O O O Si O Si Si Si O O O O O Si Si Si O O O O O O Si Si Si O O O Si O O O O Si O O O O Si O O O O Si Si O O Si Si O O Si O O O O O Si Si Si Si O O O Si O O O Si O O Hf O O Hf O Hf O O O Hf O Hf O O O O Hf O Hf Hf Hf Hf O O O O O O Hf O O O Hf O Hf O O O O Hf O O Hf Hf O O O Hf O O Hf O Hf O O O Hf Hf O O O Hf Hf O O O O Hf O O O O O O Ti O Ti O Gd O O O Gd O Gd O O O Gd Ti O Ti", "tags": "1011100110110100010100100110001000010111100100001000111100111110010101012111221222212211122121112112112221111211222212122112211221112212211122211111111111111111111111", "positions_angstrom": [[7.959, 2.942, 12.578], [5.072, 6.774, 6.339], [8.277, 7.672, 10.115], [7.815, 5.409, 11.514], [0.427, 9.396, 12.457], [7.881, 7.636, 6.002], [1.552, 8.604, 6.344], [5.967, 8.893, 10.459], [3.108, 5.903, 9.574], [4.148, 9.952, 6.177], [7.798, 1.657, 11.618], [3.928, 7.261, 10.057], [2.979, 3.093, 6.246], [1.95, 3.332, 13.689], [3.766, 5.393, 8.069], [9.77, 1.144, 8.433], [4.413, 2.364, 6.478], [4.792, 8.031, 11.174], [8.202, 1.289, 8.837], [3.262, 4.827, 10.753], [1.189, 4.68, 7.828], [5.832, 3.13, 6.17], [1.093, 1.404, 11.804], [2.469, 7.542, 7.209], [9.342, 5.638, 5.281], [0.487, 7.74, 12.685], [1.979, 1.788, 13.122], [9.357, 4.074, 5.727], [6.7, 7.83, 8.193], [0.802, 9.751, 7.208], [1.514, 6.374, 9.502], [0.252, 5.694, 8.689], [4.373, 0.968, 5.629], [9.897, 6.681, 7.688], [2.63, 5.498, 5.746], [7.78, 10.198, 9.188], [3.447, 0.871, 8.631], [8.774, 5.078, 13.962], [0.497, 10.079, 9.945], [6.232, 4.829, 13.452], [1.917, 7.066, 12.632], [7.42, 2.819, 6.45], [1.883, 1.278, 8.447], [4.178, 6.205, 14.283], [0.444, 3.66, 5.639], [4.423, 2.023, 8.066], [1.805, 4.212, 6.371], [0.62, 0.262, 8.447], [6.393, 0.922, 11.937], [3.784, 10.035, 7.769], [9.432, 7.019, 6.148], [6.34, 7.835, 6.616], [3.544, 1.433, 12.824], [9.627, 5.265, 9.748], [7.221, 8.702, 9.455], [0.953, 6.402, 18.3], [8.34, 2.939, 5.041], [7.462, 1.465, 7.383], [2.108, 5.978, 15.871], [3.871, 0.688, 10.168], [5.679, 6.337, 13.674], [8.896, 6.324, 10.756], [0.795, 6.392, 16.666], [3.541, 6.37, 6.794], [8.438, 3.956, 7.125], [7.813, 2.222, 10.065], [2.795, 9.296, 5.472], [7.754, 4.523, 12.885], [5.598, 9.187, 6.052], [9.092, 0.641, 11.702], [0.24, 7.899, 5.605], [0.136, 0.136, 11.435], [7.722, 3.021, 21.94], [1.086, 1.271, 19.977], [2.292, 6.488, 19.888], [6.376, 9.43, 17.922], [7.721, 10.022, 21.941], [3.883, 1.267, 22.438], [0.031, 7.836, 16.608], [1.218, 6.516, 23.533], [7.766, 1.269, 23.898], [10.25, 6.518, 22.139], [10.249, 3.018, 22.141], [7.402, 2.902, 19.784], [2.513, 4.767, 23.909], [1.218, 3.016, 23.533], [8.838, 8.252, 20.293], [3.561, 6.546, 18.272], [1.026, 4.764, 20.096], [7.765, 4.769, 23.896], [6.472, 3.016, 23.528], [8.946, 9.979, 18.371], [9.135, 4.768, 22.425], [10.014, 4.687, 18.629], [2.113, 3.058, 19.868], [7.478, 9.978, 19.772], [0.072, 1.267, 23.954], [3.622, 4.846, 20.312], [5.182, 10.26, 15.226], [5.326, 1.266, 23.959], [4.088, 9.196, 12.065], [3.585, 1.308, 20.192], [1.218, 10.016, 23.534], [0.071, 4.768, 23.955], [2.472, 6.52, 21.952], [6.383, 4.724, 20.043], [6.478, 9.007, 15.918], [8.842, 4.779, 20.29], [10.132, 1.222, 18.498], [10.248, 10.016, 22.142], [10.427, 1.187, 16.512], [8.78, 1.239, 20.264], [4.996, 10.017, 22.146], [6.472, 6.516, 23.527], [2.513, 1.27, 23.91], [5.325, 8.266, 23.958], [10.156, 8.316, 18.683], [9.136, 1.267, 22.426], [4.815, 4.994, 16.563], [2.47, 3.021, 21.95], [7.723, 6.521, 21.94], [7.481, 6.508, 19.854], [8.825, 2.999, 18.367], [2.513, 8.269, 23.907], [3.885, 8.266, 22.436], [6.046, 6.6, 18.381], [4.594, 1.523, 18.431], [5.325, 4.767, 23.958], [7.764, 8.268, 23.895], [10.018, 6.912, 11.72], [2.276, 9.982, 19.798], [4.919, 4.787, 18.619], [0.071, 8.266, 23.955], [4.996, 3.017, 22.146], [10.198, 5.205, 16.473], [6.472, 10.016, 23.528], [9.136, 8.267, 22.425], [6.257, 1.089, 19.708], [5.973, 3.022, 18.221], [3.656, 8.227, 20.242], [4.997, 6.516, 22.144], [3.883, 4.766, 22.437], [2.47, 10.023, 21.951], [8.854, 6.535, 18.357], [6.268, 8.304, 20.137], [4.639, 8.108, 16.592], [3.467, 3.226, 18.39], [3.359, 1.282, 16.689], [3.897, 6.399, 16.19], [8.38, 9.099, 15.521], [5.001, 8.171, 18.734], [10.337, 7.692, 14.158], [2.786, 5.194, 12.78], [0.849, 3.088, 18.149], [1.357, 0.988, 14.378], [0.939, 9.928, 18.286], [8.795, 6.727, 15.272], [3.814, 9.899, 18.327], [1.568, 2.496, 16.014], [1.118, 8.221, 20.105], [5.456, 6.978, 12.211], [2.245, 9.224, 15.589], [0.11, 9.769, 15.234], [4.608, 0.421, 11.775], [6.583, 7.209, 14.727], [3.631, 9.946, 16.261]]}, "structure_after_r2SCAN": {"cell_angstrom": [10.5, 10.5, 29.0], "elements": "O O O O O O Si O Si Si Si O O O O O Si Si Si O O O O O O Si Si Si O O O Si O O O O Si O O O O Si O O O O Si Si O O Si Si O O Si O O O O O Si Si Si Si O O O Si O O O Si O O Hf O O Hf O Hf O O O Hf O Hf O O O O Hf O Hf Hf Hf Hf O O O O O O Hf O O O Hf O Hf O O O O Hf O O Hf Hf O O O Hf O O Hf O Hf O O O Hf Hf O O O Hf Hf O O O O Hf O O O O O O Ti O Ti O Gd O O O Gd O Gd O O O Gd Ti O Ti", "tags": "1011100110110100010100100110001000010111100100001000111100111110010101012111221222212211122121112112112221111211222212122112211221112212211122211111111111111111111111", "positions_angstrom": [[7.951, 2.824, 12.582], [5.072, 6.774, 6.339], [8.31, 7.617, 10.108], [7.784, 5.309, 11.485], [0.417, 9.227, 12.422], [7.881, 7.636, 6.002], [1.552, 8.604, 6.344], [6.015, 8.761, 10.538], [3.102, 5.856, 9.589], [4.148, 9.952, 6.177], [7.814, 1.548, 11.615], [3.952, 7.176, 10.109], [2.979, 3.093, 6.246], [1.966, 3.13, 13.839], [3.766, 5.393, 8.069], [9.77, 1.144, 8.433], [4.413, 2.364, 6.478], [4.806, 7.931, 11.24], [8.202, 1.289, 8.837], [3.225, 4.737, 10.738], [1.189, 4.68, 7.828], [5.832, 3.13, 6.17], [1.118, 1.241, 11.958], [2.469, 7.542, 7.209], [9.342, 5.638, 5.281], [0.484, 7.596, 12.719], [2.023, 1.59, 13.268], [9.357, 4.074, 5.727], [6.7, 7.83, 8.193], [0.802, 9.751, 7.208], [1.519, 6.367, 9.501], [0.252, 5.694, 8.689], [4.373, 0.968, 5.629], [9.897, 6.681, 7.688], [2.63, 5.498, 5.746], [7.768, 10.175, 9.204], [3.447, 0.871, 8.631], [8.831, 4.926, 13.9], [0.524, 10.072, 9.942], [6.253, 4.7, 13.46], [1.904, 6.884, 12.646], [7.42, 2.819, 6.45], [1.883, 1.278, 8.447], [4.203, 5.971, 14.443], [0.444, 3.66, 5.639], [4.423, 2.023, 8.066], [1.805, 4.212, 6.371], [0.62, 0.262, 8.447], [6.418, 0.79, 11.918], [3.784, 10.035, 7.769], [9.432, 7.019, 6.148], [6.34, 7.835, 6.616], [3.594, 1.311, 12.903], [9.639, 5.228, 9.743], [7.24, 8.66, 9.478], [0.982, 5.998, 18.485], [8.34, 2.939, 5.041], [7.462, 1.465, 7.383], [2.128, 5.597, 16.063], [3.864, 0.653, 10.169], [5.673, 6.181, 13.773], [8.877, 6.25, 10.764], [0.812, 5.996, 16.864], [3.541, 6.37, 6.794], [8.438, 3.956, 7.125], [7.812, 2.183, 10.088], [2.795, 9.296, 5.472], [7.762, 4.407, 12.851], [5.598, 9.187, 6.052], [9.116, 0.552, 11.698], [0.24, 7.899, 5.605], [0.156, 0.019, 11.467], [7.687, 2.645, 22.113], [1.096, 0.893, 20.138], [2.296, 6.12, 20.066], [6.429, 9.04, 18.15], [7.686, 9.646, 22.114], [3.848, 0.891, 22.61], [0.082, 7.454, 16.77], [1.182, 6.14, 23.706], [7.73, 0.893, 24.07], [10.214, 6.142, 22.312], [10.214, 2.642, 22.314], [7.404, 2.531, 19.963], [2.477, 4.391, 24.082], [1.183, 2.64, 23.706], [8.838, 7.89, 20.466], [3.587, 6.205, 18.46], [1.02, 4.402, 20.299], [7.73, 4.392, 24.069], [6.437, 2.639, 23.7], [8.98, 9.627, 18.572], [9.1, 4.391, 22.598], [10.024, 4.318, 18.829], [2.113, 2.698, 20.054], [7.489, 9.606, 19.956], [0.036, 0.89, 24.126], [3.612, 4.483, 20.486], [5.274, 9.986, 15.509], [5.29, 0.89, 24.131], [4.081, 9.122, 12.082], [3.579, 0.938, 20.381], [1.183, 9.639, 23.706], [0.036, 4.392, 24.128], [2.436, 6.144, 22.124], [6.382, 4.35, 20.221], [6.543, 8.689, 16.143], [8.831, 4.398, 20.473], [10.148, 0.872, 18.679], [10.213, 9.64, 22.315], [10.5, 0.898, 16.715], [8.774, 0.872, 20.454], [4.961, 9.64, 22.318], [6.437, 6.139, 23.699], [2.477, 0.894, 24.083], [5.29, 7.889, 24.131], [10.158, 7.952, 18.85], [9.1, 0.891, 22.598], [4.803, 4.627, 16.745], [2.435, 2.645, 22.123], [7.688, 6.144, 22.113], [7.49, 6.131, 20.036], [8.837, 2.625, 18.567], [2.478, 7.893, 24.08], [3.849, 7.89, 22.609], [6.068, 6.209, 18.578], [4.603, 1.164, 18.641], [5.29, 4.39, 24.131], [7.729, 7.892, 24.068], [9.951, 6.787, 11.807], [2.273, 9.606, 19.966], [4.925, 4.416, 18.802], [0.036, 7.889, 24.128], [4.961, 2.64, 22.318], [10.209, 4.822, 16.652], [6.437, 9.639, 23.7], [9.101, 7.89, 22.598], [6.269, 0.715, 19.878], [5.968, 2.659, 18.425], [3.638, 7.853, 20.434], [4.961, 6.139, 22.317], [3.848, 4.39, 22.61], [2.435, 9.646, 22.124], [8.892, 6.169, 18.574], [6.274, 7.924, 20.344], [4.716, 7.755, 16.787], [3.473, 2.862, 18.585], [3.368, 0.921, 16.922], [3.915, 6.067, 16.364], [8.437, 8.791, 15.767], [5.015, 7.788, 18.933], [10.389, 7.554, 14.224], [2.801, 4.996, 12.817], [0.855, 2.746, 18.376], [1.48, 0.736, 14.534], [0.962, 9.549, 18.441], [8.872, 6.474, 15.332], [3.851, 9.529, 18.535], [1.636, 2.262, 16.201], [1.112, 7.845, 20.258], [5.383, 6.882, 12.346], [2.334, 8.845, 15.755], [0.21, 9.498, 15.458], [4.618, 0.338, 11.768], [6.619, 6.999, 14.829], [3.697, 9.606, 16.476]]}, "run_times": ["melt and quench of 2 cells with the learned potential PET-MAD, 64 runs (166 atoms): 3,699 to 5,642 s each on 4 vCPUs (AMD EPYC).", "r²SCAN relaxation in VASP, 128 runs (166 atoms): 1,316 to 18,866 s each on 16 vCPUs (AMD EPYC, Intel Xeon).", "HSE06 single point in VASP, 4 runs (166 atoms): 1,279 to 2,992 s each on 16 vCPUs (AMD EPYC, Intel Xeon)."]}